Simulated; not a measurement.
{"formula": "SrNiSi3", "space_group": "I4mm", "property": "surface energy and work function", "of": {"face": "(1 0 1)", "terminations": ["Si, with Ni at 0.40 Å beneath it as cut", "Sr, with Si at 0.96 Å and Si at 1.55 Å beneath it as cut"]}, "method": {"name": "r²SCAN on a slab", "program": "dft", "known_error": "In our r²SCAN tests, work functions were 0.2 eV too low on average and up to 0.7 (37 faces of 16 crystals), and five elements' mean surface energies within 21% of measurement; compounds' are untested."}, "notes": ["The slab has no spin, so any moment that Ni would take up at the face is left out.", "The surface stress is rough: in our test on one face of a metal, it went from 0.8 to 1.9 N/m with the mesh and the thickness.", "The cut breaks 27.1 Sr–Si (3.10 to 3.22 Å), 9.0 Sr–Ni (3.28 Å), 4.5 Ni–Si (2.33 Å) and 4.5 Si–Si (2.56 Å) bonds per nm², for the two new faces together.", "The slab's two sides differ, so its energy and stress are their means, and any pair of numbers is in the order of the terminations.", "The slab is bare and stoichiometric. A learned potential (PET-OMat) chose its cut and starting positions, from which r²SCAN relaxed it, with its middle held. A reconstruction may have been missed, and no other thickness was tried."], "structure": {"cell": {"a": 4.175, "c": 9.765}, "sites": [["Sr", "2a", 0, 0, 0], ["Ni", "2a", 0, 0, 0.3543], ["Si", "2a", 0, 0, 0.5969], ["Si", "4b", 0, 0.5, 0.2492]], "relaxed_in": "r²SCAN", "starting_structure": "a calculated one from the Materials Project", "slab": {"atoms": 20, "thickness_A": 15.4, "surface_cell": {"a": 4.18, "b": 5.71, "gamma": 111.5}}}, "values": {"mean_surface_energy_J_per_m2": 1.21, "work_function_eV": [5.0, 1.97], "mean_tensile_surface_stress_averaged_over_directions_N_per_m": 1.6, "outer_atoms_move_out_from_slab_middle_A": [{"Si": -0.18}, {"Sr": -0.08}]}, "ground_state": {"method": "r²SCAN", "program": "dft", "energy_above_hull_meV_per_atom": 15, "magnetic_order": "none"}, "notes_on_the_results": {"notes": ["Another cut of this face gives 1.08 J/m², as the mean of its two sides."]}, "run_times": {"this_property": ["The learned potential PET-OMat, first guess at the structure, which DFT may not use (5 atoms): 7 s on 4 vCPUs (Intel Xeon).", "The learned potential PET-OMat, screening and relaxations of candidate slabs, 3 runs (at most 112 atoms): from 25 s (1 face) to 2.9 min (12 faces) on 16 vCPUs, summing to 3.9 min.", "r²SCAN relaxation in a fixed cell, 5 runs (cell with vacuum): from 12 s (15 atoms, 81 k-points, 5 steps) to 93 s (40 atoms, 35 k-points, 5 steps) on 16 vCPUs (AMD EPYC), summing to 3.9 min.", "r²SCAN single point, 7 runs: from 35 s (10 atoms, 1,400 k-points) to 1.9 min (40 atoms, 70 k-points, cell with vacuum) on 16 vCPUs (AMD EPYC), summing to 6.3 min.", "r²SCAN single point, 3 runs: from 18 s (15 atoms, 169 k-points, cell with vacuum) to 32 s (5 atoms, 2,873 k-points) on 4 vCPUs (AMD EPYC), summing to 79 s.", "Together these used 3.8 vCPU-hours.", "These runs were for 5 cuts of its faces together."]}}